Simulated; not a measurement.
{"formula": "CsRbNpBr6", "space_group": "P-31c", "property": "relaxed structure and formation energy", "method": {"name": "r²SCAN+U (U = 1 eV on Np)", "program": "dft", "known_error": "On 18 oxides and halides of Np and Pu in our tests, each left out of the fit of its elements' energies, it missed measured formation enthalpies by 0.04 eV per atom on average, but, partly against estimated enthalpies, it put some halides 0.05 to 0.27 too low."}, "notes": ["A learned potential took the relaxation's first steps, and DFT finished it. No distortion of lower symmetry was looked for, except any that an order of spins or orbitals brings, so the crystal may be unstable against one.", "The values with spin–orbit coupling rest on a further run, with no atom moved and the spins started along c. All the others leave it out.", "The hull is built from a list of measured and predicted phases of these elements, in the same method. Most of those were relaxed by a learned potential and then loosely by DFT, which in a few left the potential's cell as it was.", "The energies of the metals with a U, and of O₂, F₂ and Cl₂, each have a shift that is fitted to measured formation enthalpies.", "In our tests on halides, partly against estimated enthalpies, the method favoured trivalent Np too much, by up to 0.25 eV per atom, which bears on the energy above the hull.", "The formation energy is relative to bcc Cs, bcc Rb, Np's fitted energy and solid Br₂.", "Our list of phases has no other structure of this formula, so none was compared.", "The moments on neptunium are the spins alone, without the orbital moment, which opposes the spin and is usually as large or larger. The real moments on neptunium, and their order, may be quite different, or they may vanish.", "Neptunium has no stable isotope, so this crystal is radioactive.", "The formation energy isn't corrected for spin–orbit coupling.", "In our tests on NpO₂ and PuO₂, the gap in r²SCAN+U was 0.9 to 1.4 eV too narrow (against the measured gaps in McCleskey et al., J. Appl. Phys. 113, 013515, 2013).", "r²SCAN+U can choose the wrong magnetic order, or give one to a crystal that really has none."], "caution": "Some of these results are doubtful; see the notes after them.", "structure": {"cell": {"a": 8.649, "c": 12.212}, "sites": [["Cs", "2c", "1/3", "2/3", 0.25], ["Rb", "2b", 0, 0, 0], ["Np", "2d", "2/3", "1/3", 0.25], ["Br", "12i", 0.0754, 0.3991, 0.6195]], "relaxed_in": "r²SCAN+U (U = 1 eV on Np)", "before_relaxation": {"source": "a calculated one from the Alexandria database", "space_group": "P-31c", "cell": {"a": 8.651, "c": 12.868}, "sites": [["Cs", "2c", "1/3", "2/3", 0.25], ["Rb", "2b", 0, 0, 0], ["Np", "2d", "2/3", "1/3", 0.25], ["Br", "12i", 0.0748, 0.3995, 0.6253]]}}, "values": {"formation_energy_eV_per_atom": -1.844, "energy_above_hull_meV_per_atom": 50, "band_gap_eV": 2.01, "gap_is_direct": true, "least_direct_gap_eV": 2.01, "density_g_per_cm3": 3.92, "volume_Å3_per_atom": 43.95, "magnetic_order": "ferromagnetic", "kind_of_order_is_decided_in_this_method": false, "net_moment_μB_per_formula_unit": 3.0, "band_gap_with_spin_orbit_eV": 1.91, "dimensions_of_bonding": 3, "is_polar": false, "nearest_neighbours_Å": {"Np–Br": 2.78, "Rb–Br": 3.5, "Cs–Br": 3.65}, "neighbours": {"Cs": "6 Br at 3.65 Å", "Rb": "6 Br at 3.50 Å", "Np": "6 Br at 2.78 Å [NpBr₆ octahedron]", "Br": "1 Np at 2.78 Å, 1 Rb at 3.50 Å and 1 Cs at 3.65 Å"}, "lowest_mixture_of_other_formulas": [{"formula": "Cs2NpBr6", "space_group": "I4/mmm", "share_of_atoms": 0.5, "formation_energy_eV_per_atom": -1.923, "structure_is_from": "the Materials Project"}, {"formula": "Rb2NpBr6", "space_group": "P4/mnc", "share_of_atoms": 0.5, "formation_energy_eV_per_atom": -1.866, "structure_is_by_analogy": true}], "energy_above_that_mixture_meV_per_atom": 50}, "notes_on_the_results": {"notes": ["The magnetic order is undecided, since the lowest states are too close to rank with confidence. The spins lie 7.9 Å or more apart and hardly couple, so they would be paramagnetic at all but the lowest temperatures.", "The gap depends on the order: in r²SCAN+U and on the same k-points, another state, with opposed spins and no net moment, has a gap that is 0.12 eV wider.", "Occupations of the f shells' natural orbitals, out of 1 for each spin, with U = 1 eV on Np: Np, majority 1.00 × 3, 0.17, 0.16 × 2, 0.00 and minority 0.10, 0.09 × 2, 0.03 × 3, 0.00. These 5f orbitals are found without spin–orbit coupling, which would mix them, so the real states are combinations of them.", "The electrons with a U may settle in several states, and this is the lowest that a search found in this cell.", "The band gap is direct, at Γ. Both edges of the gap belong to the majority spin."]}, "run_times": {"relaxation_and_ground_state": ["The learned potential PET-OMat, first guess at the structure, which DFT may not use (18 atoms): 8 s on 4 vCPUs (Intel Xeon).", "r²SCAN+U single point, 10 runs (18 atoms): from 32 s (12 k-points, spin-polarised, light settings) to 13 min (18 k-points, spin-polarised) on 4 vCPUs (Intel Xeon), summing to 28 min.", "r²SCAN+U single point, 3 runs (36 atoms, spin-polarised, light settings): from 22 s (6 k-points) to 45 s (16 k-points) on 16 vCPUs (Intel Xeon), summing to 1.7 min.", "r²SCAN+U search for the lowest filling of the orbitals, 2 runs (18 atoms, 3 k-points, spin-polarised, light settings): 39 s to 6.2 min each on 4 vCPUs (Intel Xeon).", "r²SCAN+U relaxation, 3 runs (18 atoms, spin-polarised): from 53 s (48 k-points, 2 steps) to 2.0 min (18 k-points, 8 steps) on 16 vCPUs (Intel Xeon), summing to 4.2 min.", "r²SCAN+U single point with band energies, 3 runs (18 atoms, spin-polarised): from 33 s (12 k-points, bands at 14 k-points) to 74 s (48 k-points, bands at 30 k-points) on 16 vCPUs (Intel Xeon), summing to 2.6 min.", "r²SCAN+U+SOC single point with band energies (18 atoms, 12 k-points, bands at 14 k-points): 2.7 min on 16 vCPUs (Intel Xeon).", "Together these used 5.3 vCPU-hours."]}}